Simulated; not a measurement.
{"formula": "HfMo2O8", "space_group": "P-31c", "property": "point defect", "of": {"defect": "interstitial Mo"}, "method": {"name": "r²SCAN+rVV10 supercell at one k-point, searched from several starting structures in PBEsol, relaxed in VASP, given its energies by single points in our DFT code, corrected for its size, and set against HSE06's band edges", "program": "VASP 6.6.1 for the supercells' structures, with our DFT code for their energies, our DFT code for the band edges and the permittivity, and pydefect 0.10.1 for the correction", "known_error": "This sort of defect wasn't checked systematically, but donors' levels deeper than 0.1 eV were 0.4 eV from measured ones on average, and anion vacancies' 0.6 eV; formation energies were 0.5 eV off for Schottky and Frenkel pairs, nearly all in halides, and a like calculation of neutral oxygen vacancies was 0.8 eV off. All those tests but the oxygen vacancies' had VASP's energies for the supercells, and not our DFT code's. The cells weren't relaxed again in our DFT code, which would usually change the energies only slightly. A capture's relaxation and emission peak are more sensitive to that."}, "notes": ["Charges from +6 to 0 were calculated, in a supercell of 66 atoms whose images lie 10.1 Å apart. There, at one mean-value k-point, away from Γ, VASP relaxed 20 defect structures with PBEsol, and then, with r²SCAN+rVV10, the best at each charge that the defect held. A relaxation stops, often at its first step in the second functional, once it is predicted to gain under 4 meV more in the first or 8 meV in the second, and that gain is counted. One that runs out of steps may have up to 50 meV left. The size correction (after Kumagai and Oba) uses a static permittivity of 7.2 to 13.3 by axis.", "The remaining notes are on the crystal's structure and ground state.", "A real form can lie above another if it is made at high pressure or temperature. DFT can also misrank two forms, as r²SCAN puts rutile above anatase, and hcp Co above bcc.", "In a wide-gap oxide of Ti, V, Nb, Ta, Mo or W, the gap in r²SCAN+rVV10 is typically 0 to 15% below the measured edge of absorption, by our tests."], "caution": "Some of these results are doubtful; see the notes after them.", "values": {"host_band_gap_eV": 4.67, "stable_charges": null, "transition_levels": [{"charges": "+6/+5", "above_valence_band_eV": 0.98, "below_conduction_band_eV": 3.68}, {"charges": "+5/+4", "above_valence_band_eV": 1.56, "below_conduction_band_eV": 3.1}, {"charges": "+4/+3", "above_valence_band_eV": 2.05, "below_conduction_band_eV": 2.62}, {"charges": "+3/+2", "above_valence_band_eV": 3.79, "below_conduction_band_eV": 0.88}, {"charges": "+2/+1", "above_valence_band_eV": null, "below_conduction_band_eV": null}], "formation_energy_with_fermi_level_at_valence_band_top_eV": {"+6": -10.64, "+5": -9.66, "+4": -8.1, "+3": -6.05, "+2": -2.26, "+1": null}, "formation_energy_with_fermi_level_in_mid_gap_eV": null, "growth_for_these_energies": {"favours_the_defect": "most", "chemical_potentials_from_elements_at_0_K_eV": {"Mo": null}, "in_equilibrium_with": null}, "opposite_growth": {"chemical_potentials_from_elements_at_0_K_eV": {"Mo": -5.08}, "in_equilibrium_with": ["the phases into which the crystal would decompose, in its place", "O₂ gas at 1000 K and 1 bar", "solid MoO₃"], "adds_to_formation_energy_eV": null}, "unpaired_electrons": {"+6": 0, "+5": 1, "+4": 2, "+3": 3, "+2": 2, "+1": 1}, "capture_of_a_carrier": {"charge_before": 4, "captures": "electron", "zero_phonon_line_eV": 2.61, "relaxation_energy_eV": 0.63, "mean_phonon_energy_meV": 78, "huang_rhys_factor": null, "classical_barrier_to_nonradiative_capture_eV": null, "emission_peak_if_radiative_eV": 1.99, "emission_width_at_300_K_eV": 0.55}}, "structure": {"cell": {"a": 10.069, "c": 11.401}, "sites": [["Hf", "2b", 0, 0, 0], ["Hf", "4f", "1/3", "2/3", 0.0296], ["Mo", "12i", 0.0166, 0.3429, 0.6529], ["O", "12i", 0.0052, 0.1693, 0.1047], ["O", "12i", 0.0514, 0.3643, 0.8001], ["O", "12i", 0.1634, 0.4966, 0.1307], ["O", "12i", 0.1618, 0.5008, 0.5721]], "relaxed_in": "r²SCAN+rVV10", "starting_structure": "a calculated one from the Materials Project"}, "ground_state": {"method": "r²SCAN+rVV10", "program": "our DFT code", "energy_above_hull_meV_per_atom": 22, "magnetic_order": "none"}, "notes_on_the_results": {"notes": ["Aligned by the mean electrostatic potential, HSE06's valence-band top lies 0.67 eV below r²SCAN+rVV10's, and its conduction-band bottom 0.38 eV above r²SCAN+rVV10's, whose gap is 3.62 eV with the supercell's settings. These values leave out spin–orbit coupling, which narrows the ground state's gap by 0.07 eV. Unless it is said below, a deep level stays put while those edges move, so its depth changes by that edge's shift.", "The formation energies and levels are from single points in our DFT code with r²SCAN+rVV10, at the same k-point, on the structures that VASP relaxed: the perfect cell's and the defect's at charges of +6, +5, +4, +3, +2, +1 and 0. The elements' energies are our DFT code's too, as the chemical potentials are. The structures, the spins, the orbitals that decide which states count and the relaxation that follows a capture are VASP's. So are r²SCAN's own gap and band edges above, and the energy by which the perfect crystal traps a carrier, which therefore compares only roughly with the energies here.", "At a charge of +4, with two unpaired electrons and 86% of the atoms' spin on one Mo, it has 6 O at 1.99 to 2.07 Å. At a charge of +3, with three unpaired electrons and 86% of the atoms' spin on one Mo, it has 6 O at 2.09 Å. At a charge of +5, with one unpaired electron and 83% of the atoms' spin on one Mo, it has 6 O at 1.97 Å. At a charge of +2, with two unpaired electrons and 78% of the atoms' spin on one Mo, it has 6 O at 2.10 Å. At a charge of +6, it has 6 O at 1.92 Å.", "These energies put the crystal 19 meV per atom above its competing phases of other formulas, which is within the functional's error, so it is taken as level with them, which narrows the chemical potentials' range or fixes them.", "At a charge of +4 the defect can capture an electron from the conduction-band bottom, which frees 2.61 eV. The atoms then move, by 1.7 amu^½ Å in mass-weighted distance, and give 0.63 eV to phonons, so the emission peaks at 1.99 eV. Of that relaxation, 0.17 eV is the correction for the cell's size, mostly for the ions' polarisation beyond it. The motion and its forces are only those within the cell. By the forces that set off that motion, the phonons' mean energy is 78 meV. That makes the band 0.52 eV wide at half its height in the cold, and 0.55 eV at 300 K. The classical barrier to capture and the Huang–Rhys factor are too sensitive to the small forces that were left on the initial structure to be given. Any error in HSE06's gap passes into these energies. Stiff modes rule the phonons' mean energy, so a Huang–Rhys factor made from it would be a lower bound. This isn't the light of a transition within Mo's own d or f shells, which wasn't calculated. The electron is taken from its band's edge, though by this method it first traps itself in this crystal, by 0.38 eV, which would lower the zero-phonon line by as much. In our tests in GaN, this method's emission peaks were 0.15 to 0.9 eV too low.", "At a charge of +6, +4, +2 and 0 at least one starting structure didn't settle, or rearranged the whole cell, and is left out. Where Mo has a partly filled d or f shell, its levels are less sure, since r²SCAN misplaces such a shell. No run was made at a negative charge, since the search stops where PBEsol shows no level of the defect's own for more electrons, so such a state isn't ruled out. At a charge of +6 the correction for the cell's size is 4.8 eV. It takes the charge as a point, and hasn't been tested here at so high a charge, so what rests on that state is less sure than usual.", "The charge +1 misses being stable by 0.32 eV. But its electron is taken to move with the conduction-band bottom from r²SCAN to HSE06, which adds 0.38 eV, while those at 0 aren't, in much the same structure. So it may be stable, and its energy and levels aren't settled. Whether a charge more negative than +1 is stable isn't known, since that turns on an energy that this method can't give.", "These numbers aren't settled, and are only for information. The charges that came out stable are +6, +5, +4, +3, +2 and 0. Counted from the valence-band top, the runs put the level (+2/0) at 4.12 eV.", "O₂ is taken as no richer than at 1000 K and 1 bar, and all else is at 0 K. With the Fermi level near enough to the valence-band top its energy is below zero, so it would form until it had pushed the Fermi level back.", "The size correction reaches 4.8 eV, so the energy at a charge of +6, +5, +4 and +3 is less sure. By this method, the last hole at a charge of +6 is bound hardly more deeply, if at all, than one that traps itself in the perfect crystal, which gains 0.95 eV with its self-interaction avoided. So it may belong or pass to the host, and that charge may not be stable. Its structure at a charge of +1 isn't described here, and may differ by bonds that are broken or made. Each charge's spin was chosen at a k-point that splits degenerate levels, and in PBEsol unless another came close there, so a higher one may be the true one. Only its likeliest places were calculated, so a lower one may have been missed. Only the nearest neighbours are listed, so longer bonds may be left out. In such a compound of Mo, HSE06's gap may be too wide as well as too narrow, and the levels' depths err with it. The edges' error also passes into the formation energies of charged states, and of those with a shallow or localised carrier.", "A further or more stable competing phase may rule out the chemical potentials that this study found for its formation energies, so those potentials aren't given. That would shift all its formation energies alike, by up to some tenths of an eV, so some of them aren't given. The transition levels don't depend on the chemical potentials. What the opposite growth adds to the formation energy is in doubt, and isn't given.", "The remaining notes are on the crystal's structure and ground state.", "The crystal lies 22 meV per atom above another structure of this formula, one from the Materials Project in space group C2/c."]}, "run_times": {"this_property": ["Our DFT code, r²SCAN single point (66 atoms, 12 k-points): 25 s on 4 vCPUs (AMD EPYC).", "Our DFT code, r²SCAN single point (66 atoms, 4×4×4 k-mesh): 26 s on 16 vCPUs (AMD EPYC).", "Our DFT code, r²SCAN single point with band energies, 3 runs (66 atoms): from 20 s (12 k-points, bands at 10 k-points) to 33 s (12 k-points, bands at 13 k-points) on 16 vCPUs (AMD EPYC), summing to 75 s.", "Our DFT code, HSE06 single point with band energies (66 atoms, 2×2×2 k-mesh, bands at 1 k-point): 5.0 min on 32 vCPUs (AMD EPYC).", "Our DFT code, r²SCAN DFPT Γ-point phonons, permittivity and Born charges with their ground state (66 atoms, 12 k-points, further k-points of its own for the field's response): 7.9 min on 16 vCPUs (AMD EPYC).", "pydefect, finite-size charge corrections, 26 runs: 2 to 3 s each on 4 vCPUs (AMD EPYC), summing to 75 s.", "Our DFT code, r²SCAN+rVV10 single point, 8 runs (1 k-point): from 23 s (67 atoms, charged cell) to 3.0 min (67 atoms, spin-polarised, charged cell) on 4 vCPUs (Intel Xeon), summing to 8.9 min.", "Our DFT code, r²SCAN+rVV10 single point with band energies (66 atoms, 3×3×3 k-mesh, bands at 4 k-points): 76 s on 4 vCPUs (Intel Xeon).", "Its runs, timed or not, include those on the perfect crystal, and any on an element, but not those behind its hull of competing phases."]}}